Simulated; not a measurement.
{"formula": "KAgF4", "space_group": "I4/mcm", "property": "refractive index and optical absorption", "method": {"name": "r²SCAN by independent particles, moved to HSE06's gap, without excitons, local fields, phonons or spin–orbit coupling", "program": "dft", "known_error": "In our tests on 54 crystals with direct gaps over 1.2 eV, it missed the refractive index measured below the gap by 3% on average, while Abbe numbers were about a quarter too high, and absorption near the edge was often only half the measured."}, "notes": ["If this gap lies between the filled and the empty d levels of Ag, excitations within that shell can absorb light far below it.", "The onsets share the error of HSE06's gap. In our one test on a compound with trivalent Cu, Ag or Au, the mixed-valent AgO, HSE06's gap was a few tenths of an eV narrower than the measured one, though it often overstates other metals' gaps between d levels.", "Coordinates of k are in the reciprocal axes of the conventional cell.", "The remaining notes are on the crystal's structure and ground state.", "In our tests on oxides and fluorides of Cu or Ag that is beyond divalent, the gap in r²SCAN was typically 45 to 65% narrower than HSE06's, which may itself be too wide."], "values": {"refractive_index_at_long_wavelengths": 1.61, "electronic_permittivity": 2.6, "refractive_index_at_589_nm": 1.65, "refractive_index_at_589_nm_by_polarisation": {"across c": 1.6, "along c": 1.74}, "birefringence_at_long_wavelengths": 0.128, "birefringence_at_589_nm": 0.143, "abbe_number": 25, "onset_of_direct_absorption_at_1_per_μm_eV": 4.29, "onset_above_band_gap_eV": 0.43, "onset_of_direct_absorption_at_10_per_μm_eV": 5.26, "direct_absorption_at_589_nm_per_μm": 0, "efficiency_of_an_ideal_solar_cell_0.5_μm_thick_by_direct_absorption_percent": 0.0}, "structure": {"cell": {"a": 5.821, "c": 11.643}, "sites": [["K", "4a", 0, 0, 0.25], ["Ag", "4d", 0, 0.5, 0], ["F", "16l", 0.1679, 0.6679, 0.1146]], "relaxed_in": "r²SCAN", "starting_structure": "a measured one from the Crystallography Open Database"}, "ground_state": {"method": "r²SCAN", "program": "dft", "energy_above_hull_meV_per_atom": 0, "magnetic_order": "none"}, "notes_on_the_results": {"notes": ["Every transition is moved up by 1.69 eV, which makes the least direct gap 3.98 eV, as in HSE06. The band gap in HSE06 is 3.86 eV, and without phonons nothing is absorbed between the two.", "The transition across r²SCAN's least direct gap, at the zone-boundary point k = (0.5, 0.5, 0), is forbidden or nearly so: its Kane energy 2|p|²/m is under 0.01 eV. The first transition at that point whose mean Kane energy is 1 eV or more lies 2.36 eV higher.", "Direct absorption that is under 1 per μm, but can still matter in a thick piece, begins at the least direct gap of 3.98 eV.", "Some polarisation reaches 1 per μm at 4.11 eV, and at 4.32 eV all of them do, a spread of 0.22 eV. By axis, it is first reached at 4.32 eV across c and 4.11 eV along c.", "Up to 11 eV, the mean ε₂, smoothed, has peaks of 2.1 at 5.4 eV and 12 at 6.5 eV.", "In hindsight, the test on AgO probably shows no error of HSE06's."]}, "run_times": {"this_property": ["HSE06 single point with band energies (12 atoms, 75 k-points, bands at 6 k-points): 21 s on 16 vCPUs (AMD EPYC).", "r²SCAN single point with independent-particle optics, 2 runs (12 atoms, 5×5×5 k-mesh): 7 s (1 k-point for the optics, 19 empty bands) and 91 s (41 empty bands) on 4 vCPUs (AMD EPYC).", "Together these used 12 vCPU-minutes."]}}